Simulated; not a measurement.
{"formula": "Ba2ZrIrO6", "space_group": "Fm-3m", "property": "Mössbauer parameters", "of": {"nucleus": "193Ir"}, "method": {"name": "r²SCAN", "program": "dft", "known_error": "In our tests its isomer shifts missed 7 measured ones by 0.12 mm/s on average, of a range of 2.5, but none was in an alloy."}, "notes": ["The parameters are for atoms at rest. They are calculated with harder PAW data than usual. Velocities are for the γ ray of 73 keV.", "The hyperfine field rests on the calculated magnetic order, leaves out its orbital and dipolar parts, which can be as large, and isn't given as a value. It has hardly been tested at this nucleus, and may be several times off.", "The isomer shift is against Ir metal, from the density at the nucleus by a straight line that is fitted to the measured shifts of 7 sites. So few sites make the known error itself unsure, and five of them are complex ions, which we calculated in salts of our own choice.", "The values leave out spin–orbit coupling.", "The remaining notes are on the crystal's structure and ground state.", "Without a U, r²SCAN can turn an insulating oxide or halide with moments into a metal.", "The magnetic orders were compared without spin–orbit coupling, which is strong on Ir, and can change which is lowest.", "r²SCAN can give a metal moments that are too large, or that the real one lacks, and can choose the wrong order."], "caution": "The crystal's structure or ground state is in some doubt; see the notes after the results.", "values": {"sites": {"Ir": {"isomer_shift_mm_per_s": -1.15, "quadrupole_splitting_mm_per_s": 0, "contact_hyperfine_field_T": null}}}, "structure": {"cell": {"a": 8.203}, "sites": [["Ba", "8c", 0.25, 0.25, 0.25], ["Zr", "4a", 0, 0, 0], ["Ir", "4b", 0.5, 0.5, 0.5], ["O", "24e", 0.2545, 0, 0]], "relaxed_in": "r²SCAN", "starting_structure": "a calculated one from the Alexandria database"}, "ground_state": {"method": "r²SCAN", "program": "dft", "energy_above_hull_meV_per_atom": 2, "magnetic_order": "ferromagnetic"}, "notes_on_the_results": {"notes": ["At Ir the calculation gives a contact hyperfine field of −31.0 T, counted as positive along the crystal's net spin moment.", "By Löwdin's projections, Ir's d orbitals hold 7.01 electrons. These counts move charge from anions to cations, so they compare only between sites with like neighbours, and to about 0.03 electron.", "The remaining notes are on the crystal's structure and ground state.", "The Ir ions lie on a symmetry axis and, by a rough count from the net moment, may have their d level partly filled. Uniform strains that split it led to no clearly lower state, but no run started from a Jahn–Teller distortion that alternates from ion to ion. So r²SCAN could have missed a gap that needs such a distortion, or an order of the orbitals or charges.", "Spin–orbit coupling takes the ground state's largest spin moment from 0.45 to 0.25 μB."]}, "run_times": {"this_property": ["r²SCAN single point with electric field gradients, 2 runs (10 atoms, spin-polarised, 800 eV cutoff): 30 s (11×11×11 k-mesh) and 42 s (14×14×14 k-mesh) on 16 vCPUs (AMD EPYC).", "r²SCAN single point (10 atoms, 1,024 k-points, spin-polarised): 26 s on 4 vCPUs (AMD EPYC).", "Together these used 21 vCPU-minutes."]}}